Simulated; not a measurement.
{"formula": "Zr2AlSn3", "space_group": "Amm2", "property": "electric field gradients and quadrupole couplings", "method": {"name": "r²SCAN", "program": "dft", "known_error": "In our tests on 74 crystals, 83 quadrupole couplings of various elements lay typically 10% from the measured ones, and within 25% four times in five, though small ones can be far off."}, "notes": ["The gradients are for atoms at rest. Vzz is the tensor's principal value of largest size. A coupling is the size of eQVzz/h, for the isotope's tabulated quadrupole moment Q (Stone, IAEA, INDC(NDS)-0833, 2021). A site's number counts its element's sites in the structure's order.", "Spin–orbit coupling is left out, which can move the gradients at and beside Sn. In our tests it moved some heavy elements' by next to nothing, and Bi's in Bi₂Se₃ by over half."], "caution": "Some of these results are doubtful; see the notes after them.", "structure": {"cell": {"a": 4.124, "b": 4.069, "c": 15.582}, "sites": [["Zr", "2a", 0, 0, 0], ["Zr", "2b", 0.5, 0, 0.2039], ["Al", "2a", 0, 0, 0.3504], ["Sn", "2a", 0, 0, 0.6711], ["Sn", "2b", 0.5, 0, 0.5326], ["Sn", "2b", 0.5, 0, 0.853]], "relaxed_in": "r²SCAN", "starting_structure": "a guess, made by putting other elements into a structure that a learned potential had relaxed, and scaling its cell"}, "values": {"sites": {"Zr1": {"Vzz_1e21_V_per_m2": 1.12, "asymmetry": 0.89, "isotope": "91Zr", "quadrupole_coupling_size_MHz": 4.75, "highest_NQR_line_MHz": 1.28}, "Zr2": {"Vzz_1e21_V_per_m2": 0.81, "asymmetry": 0.93, "isotope": "91Zr", "quadrupole_coupling_size_MHz": 3.44, "highest_NQR_line_MHz": 0.92}, "Al": {"Vzz_1e21_V_per_m2": -1.57, "asymmetry": 0.06, "Vzz_axis": "along c", "isotope": "27Al", "quadrupole_coupling_size_MHz": 5.58, "highest_NQR_line_MHz": 1.67}, "Sn1": {"Vzz_1e21_V_per_m2": 23.3, "asymmetry": 0.26}, "Sn2": {"Vzz_1e21_V_per_m2": 24.9, "asymmetry": 0.26}, "Sn3": {"Vzz_1e21_V_per_m2": -4.78, "asymmetry": 0.1}}}, "ground_state": {"method": "r²SCAN", "program": "dft", "energy_above_hull_meV_per_atom": 21, "magnetic_order": "none"}, "notes_on_the_results": {"notes": ["By Löwdin's projections, Al's p orbital along the axis of Vzz holds 0.83 electrons, and the two across it 0.66 each on average. These counts move charge from anions to cations, so they compare only between sites with like neighbours, and to about 0.03 electron. In our tests an imbalance of under 0.2 electron followed the gradient poorly.", "At Zr1, Zr2, Sn1, Sn2 and Sn3, a coarser mesh of k-points may change the gradient by up to a quarter, or by 0.04 × 10²¹ V/m² where it is small.", "Where the asymmetry is near 1, Vzz's sign and axis say little."]}, "run_times": {"this_property": ["r²SCAN single point with electric field gradients (6 atoms, 2,940 k-points): 26 s on 16 vCPUs (AMD EPYC).", "r²SCAN single point with electric field gradients (6 atoms, 1,440 k-points): 48 s on 4 vCPUs (AMD EPYC).", "r²SCAN single point (6 atoms, 672 k-points): 36 s on 4 vCPUs (AMD EPYC).", "Together these used 13 vCPU-minutes."]}}